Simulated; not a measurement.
{"formula": "Cd(IO3)2", "space_group": "P2_12_12_1", "property": "band gap under pressure", "method": {"name": "r²SCAN+rVV10, from cells of slightly less and more volume with the shape and atoms relaxed, at 0 K", "program": "dft", "known_error": "In our tests of r²SCAN on nine mostly stiff crystals without moments, the gap's dE/d ln V was on average 1.0 eV from the measured one and its dE/dP 7 meV per GPa, though a soft crystal's error per GPa can be many times that."}, "notes": ["Its molecules, chains or layers are only weakly bound to one another, so the modulus, and any slope per GPa, is rough.", "The slopes leave out spin–orbit coupling, which can change them.", "The remaining notes are on the crystal's structure and ground state.", "A real form can lie above another if it is made at high pressure or temperature. DFT can also misrank two forms, as r²SCAN puts rutile above anatase, and hcp Co above bcc.", "The gap in r²SCAN+rVV10 is typically 20 to 30% too narrow, by our tests."], "structure": {"cell": {"a": 5.534, "b": 5.833, "c": 17.258}, "sites": [["Cd", "4a", 0.2071, 0.1744, 0.0936], ["I", "4a", 0.0367, 0.86, 0.9226], ["I", "4a", 0.2492, 0.7239, 0.2896], ["O", "4a", 0.0176, 0.0411, 0.2095], ["O", "4a", 0.0431, 0.4749, 0.837], ["O", "4a", 0.0449, 0.6039, 0.5156], ["O", "4a", 0.108, 0.4936, 0.6627], ["O", "4a", 0.1388, 0.8786, 0.3759], ["O", "4a", 0.2237, 0.1852, 0.5478]], "relaxed_in": "r²SCAN+rVV10", "starting_structure": "a measured one from the Crystallography Open Database"}, "values": {"gap_slope_with_pressure_meV_per_GPa": -62.3, "gap_slope_with_log_volume_eV": 2.81, "least_direct_gap_slope_with_log_volume_eV": 3.05, "hydrostatic_bulk_modulus_GPa": 45.1}, "ground_state": {"method": "r²SCAN+rVV10", "program": "dft", "energy_above_hull_meV_per_atom": 6, "band_gap_eV": 3.73, "band_gap_with_spin_orbit_eV": 3.66, "magnetic_order": "none"}, "notes_on_the_results": {"notes": ["With 2% less and more volume (steps of 0.02 in ln V), and the shape and atoms relaxed, the pressure changes by +0.95 and −0.85 GPa, which is a bulk modulus of 45.1 GPa. Each 1% of volume changes a by 0.33%, b by 0.29% and c by 0.37%.", "The r²SCAN+rVV10 gap changes by −56 meV when squeezed and by +57 meV when stretched, so dE/d ln V is 2.81 eV and dE/dP is −62.3 meV per GPa.", "The least direct gap changes by −60 meV when squeezed and by +62 meV when stretched, so its dE/d ln V is 3.05 eV and its dE/dP is −67.6 meV per GPa.", "The remaining notes are on the crystal's structure and ground state.", "The crystal lies 6 meV per atom above another structure of this formula, one from the Materials Project in space group Pca2_1."]}, "run_times": {"this_property": ["r²SCAN+rVV10 relaxation in a fixed cell, 8 runs (36 atoms, 80 k-points): from 28 s (1 step) to 1.7 min (7 steps) on 16 vCPUs (AMD EPYC), summing to 10 min.", "r²SCAN+rVV10 single point with band energies, 3 runs (36 atoms, 18 k-points): from 17 s (bands at 27 k-points) to 26 s (bands at 40 k-points) on 16 vCPUs (AMD EPYC), summing to 64 s.", "Together these used 3.0 vCPU-hours."]}}